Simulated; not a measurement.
{"formula": "La2InGa2", "space_group": "P4/mbm", "property": "Bader charges", "method": {"name": "r²SCAN, with Bader's analysis of the density", "program": "our DFT code", "known_error": "In our tests on over 100 crystals, our DFT code's and VASP's mean charges of an element differed by 0.01 e in the median, and by about 0.3 e at most, in perchlorates, where our DFT code's match a calculation with all the electrons."}, "notes": ["A Bader charge is not an oxidation state: in a salt it's usually smaller, and in an alloy it also counts how the atoms share the space.", "Our own script averages the atoms' charges, and gives any maximum of the density on a bond between two like atoms of a non-metal or metalloid to those atoms.", "Electrons between the atoms, as in an electride, count as an atom's unless the density has a maximum there."], "caution": "The crystal's structure or ground state is in some doubt; see the notes after the results.", "structure": {"cell": {"a": 7.507, "c": 4.706}, "sites": [["La", "4g", 0.1747, 0.6747, 0], ["In", "2b", 0, 0, 0.5], ["Ga", "4h", 0.3778, 0.8778, 0.5]], "relaxed_in": "r²SCAN", "starting_structure": "a calculated one from the Alexandria database"}, "values": {"mean_charges_e": {"La": 1.31, "In": -0.63, "Ga": -0.99}, "mean_basin_volumes_Å3": {"La": 24.9, "In": 31.7, "Ga": 25.5}}, "ground_state": {"method": "r²SCAN", "program": "our DFT code", "energy_above_hull_meV_per_atom": 42, "magnetic_order": "none"}, "notes_on_the_results": {"notes": ["The remaining notes are on the crystal's structure and ground state.", "Another structure of this formula, one from Alexandria in space group Cmmm, lies 18 meV per atom below the crystal."]}, "run_times": {"this_property": ["Our DFT code, r²SCAN single point with Bader charges (10 atoms, 350 k-points): 23 s on 4 vCPUs (AMD EPYC)."]}}